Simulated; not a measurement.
{"formula": "Na3NiPd2O6", "space_group": "C2/m", "property": "magnetic ground state among collinear orders", "method": {"name": "r²SCAN+U (U = 2.4 eV on Ni)", "program": "dft", "known_error": "On oxides and halides with a U in our tests, it told rightly whether a magnet has a net moment or is an antiferromagnet in 158 of 184, missed measured ordered moments by 0.3 μB on average, and gave an order to 10 of 11 that really have none. Its competing phases and elements may have used any of our builds. Put on one zero, their energies agreed within 0.13 meV per atom in nine of ten, but about one magnetic run in fifty ended in another state."}, "notes": ["The moments are spins alone, and a site's is that within a sphere whose radius is about 0.4 of its atom's shortest bond.", "A label such as O1 counts that element's sites, in the structure's order.", "In our tests on oxides of divalent Mn or Ni, the gap in r²SCAN with a U was mostly too narrow, by up to 1.8 eV."], "caution": "Some of these results are doubtful; see the notes after them.", "values": {"magnetic_order": "antiferromagnetic", "kind_of_order_is_decided_in_this_method": true, "net_moment_μB_per_formula_unit": 0.0, "site_moments_μB": {"Ni": [1.69, -1.69], "Pd": [0.28, -0.28], "O1": [0.12, -0.12], "O2": [0.08, -0.08]}, "list_of_orders": [{"order": "the ground state's order (spins opposed in none of the Ni–Ni pairs at 5.30 Å, none at 5.42 Å and all at 5.48 Å)", "energy_meV_per_magnetic_atom": -9.0}, {"order": "parallel spins", "energy_meV_per_magnetic_atom": 0}, {"order": "spins opposed in none of the Ni–Ni pairs at 5.30 Å, all at 5.42 Å and all at 5.48 Å", "energy_meV_per_magnetic_atom": 1.5}, {"order": "spins opposed in none of the Ni–Ni pairs at 5.30 Å, all at 5.42 Å and none at 5.48 Å", "energy_meV_per_magnetic_atom": 6.7}, {"order": "spins opposed in all of the Ni–Ni pairs at 5.30 Å, half at 5.42 Å and none at 5.48 Å", "energy_meV_per_magnetic_atom": 67}]}, "structure": {"cell": {"a": 5.297, "b": 9.468, "c": 5.482, "beta": 108.52}, "sites": [["Na", "2a", 0, 0, 0], ["Na", "4g", 0, 0.3354, 0], ["Ni", "2d", 0, 0.5, 0.5], ["Pd", "4h", 0, 0.1679, 0.5], ["O", "4i", 0.2281, 0, 0.7013], ["O", "8j", 0.242, 0.3328, 0.7048]], "relaxed_in": "r²SCAN+U (U = 2.4 eV on Ni)", "starting_structure": "a calculated one from the Alexandria database"}, "ground_state": {"method": "r²SCAN+U", "program": "dft", "energy_above_hull_meV_per_atom": 37}, "notes_on_the_results": {"notes": ["By their coarse meshes of k-points, the list's energies can be several meV off.", "Spins are parallel out to 5.42 Å, and opposed in all of the Ni–Ni pairs at 5.48 Å and in all at 6.30 Å. The spins form alternating (001) layers, 5.2 Å apart.", "This is the lowest state found from 16 collinear starts. The list's distances and energies, per Ni, are from rougher runs with fewer k-points, on the structure relaxed from parallel spins. With the two compared states relaxed and with the full k-points, this state lies 9.5 meV per Ni below parallel spins. The list leaves out further states, from +7.1 up.", "The electrons with a U may settle in several states, and this is the lowest that a search found in this cell."]}}